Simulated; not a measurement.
{"formula": "K2Hg3Sn2S8", "space_group": "Aea2", "property": "an insulator's quasiparticle gap, as photoemission measures it", "method": {"name": "a repeat of G₀W₀, starting from the crystal as relaxed in r²SCAN+rVV10", "program": "VASP 6.6.1", "settings": {"start": "r²SCAN"}, "as_run": ["VASP couldn't repeat G₀W₀ from r²SCAN. Its runs for the basis gave no result. GW on this cell needed more memory than we give it."], "the_first_calculation_in_general": "One step of many-body perturbation theory corrects a starting functional's band edges for screened exchange and correlation. Excitons, phonons and spin–orbit coupling, which usually lower absorption edges, are left out. Started from r²SCAN it averaged 0.1 eV above 24 simple solids' measured gaps, and started from HSE06 0.3, scattering by 0.2. From r²SCAN, shallow filled d levels left gaps too narrow, by 1.4 eV in CuCl and 0.5 in ZnO, probably partly because our basis is incomplete. Our DFT code calculates the quasiparticle levels. Our own scripts extrapolate them in plane waves and k-points, interpolate the corrections onto the crystal's denser bands, and for heavy atoms may estimate spin–orbit coupling from its effect in r²SCAN."}, "structure": {"cell": {"a": 19.596, "b": 9.959, "c": 8.32}, "sites": [["K", "8b", 0.1203, 0.213, 0], ["Hg", "4a", 0, 0, 0.3497], ["Hg", "8b", 0.2448, 0.4648, 0.1837], ["Sn", "8b", 0.1315, 0.2188, 0.5017], ["S", "8b", 0.0275, 0.2308, 0.3432], ["S", "8b", 0.124, 0.0163, 0.6608], ["S", "8b", 0.1331, 0.4212, 0.6614], ["S", "8b", 0.2308, 0.2158, 0.343]], "relaxed_in": "r²SCAN+rVV10", "starting_structure": "a measured one from the Crystallography Open Database"}, "values": {}, "notes_on_the_results": {"notes": ["VASP couldn't repeat G₀W₀ from r²SCAN. Its runs for the basis gave no result. GW on this cell needed more memory than we give it.", "On its main run's k-points VASP gives 2.43 eV and our DFT code 2.42. VASP's figure is set aside, since the two codes' PAW files differ in so small a basis."]}, "run_times": {"this_calculation": ["VASP, G₀W₀@r²SCAN quasiparticle energies with their ground state, 2 runs (30 atoms, 2 k-points): 47 min (2,160 bands, 105 eV screening cutoff) and 47 min (2,040 bands, 100 eV screening cutoff) on 60 vCPUs (Intel Xeon).", "VASP, G₀W₀@r²SCAN quasiparticle energies with their ground state, out of memory (30 atoms, 2 k-points, 165 eV screening cutoff): 5.4 min on 60 vCPUs (AMD EPYC).", "Together these used 100 vCPU-hours."]}}